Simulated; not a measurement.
{"formula": "MgS", "space_group": "Fm-3m", "property": "the optical frequencies, with the atoms that move in each", "method": {"name": "lattice dynamics at Γ, starting from the crystal as relaxed in revPBE", "program": "our DFT code", "run_in": "revPBE", "as_run": ["Our DFT code calculated the vibrations at Γ by perturbation theory in revPBE, for the relaxed crystal."], "in_general": "The harmonic frequencies at the zone centre of the primitive cell are calculated in the ground state's own method and magnetic order, for a metal or an insulator. They leave out the longitudinal shift, anharmonicity and the rest of the zone, so they can't show that a crystal is stable. Against 15 or more crystals' measurements, r²SCAN's and HSE06's highest frequency was typically 2 or 3% off, more if soft. Our DFT code gives the force constants, or VASP the forces on displaced atoms, from which our own scripts take them. The scripts impose the crystal's symmetry and the acoustic sum rule, and find the modes."}, "notes": ["Our DFT code calculated the vibrations at Γ by perturbation theory in revPBE, for the relaxed crystal."], "structure": {"cell": {"a": 5.27}, "sites": [["Mg", "4a", 0, 0, 0], ["S", "4b", 0.5, 0.5, 0.5]], "relaxed_in": "revPBE", "starting_structure": "a measured one from the Crystallography Open Database"}, "values": {"lowest_optical_vibration_at_Γ_in_cm⁻¹": 213, "highest_vibration_at_Γ_without_the_longitudinal_shift_in_cm⁻¹": 213}, "notes_on_the_results": {"notes": ["Optical vibrations at Γ in cm⁻¹: 213 (×3). Its kinetic energy is 57% Mg and 43% S. In a polar crystal these are the transverse frequencies.", "Each element's frequency in cm⁻¹, if one of its atoms moved in every primitive cell, all in step, with the other atoms held, as a root mean square over sites and directions: Mg 161 and S 140. That leaves out the forces between an atom and its own copies, the nearest 3.7 Å away, so an atom that moved alone could be far faster. The root mean square of all the frequencies at Γ, with the three acoustic ones as zero, is 151 cm⁻¹."]}, "run_times": {"this_calculation": ["Our DFT code, revPBE DFPT Γ-point phonons with their ground state (2 atoms, 6×6×6 k-mesh): 2 s on 4 vCPUs (Intel Xeon)."]}}